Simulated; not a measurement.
{"formula": "Ca5Mg", "space_group": "Cmmm", "property": "electric field gradients and quadrupole couplings", "method": {"name": "r²SCAN", "program": "dft", "known_error": "In our tests on 74 crystals, 83 quadrupole couplings of various elements lay typically 10% from the measured ones, and within 25% four times in five, though small ones can be far off."}, "notes": ["The gradients are for atoms at rest. Vzz is the tensor's principal value of largest size. A coupling is the size of eQVzz/h, for the isotope's tabulated quadrupole moment Q (Stone, IAEA, INDC(NDS)-0833, 2021). A site's number counts its element's sites in the structure's order."], "caution": "Some of these results are doubtful; see the notes after them.", "structure": {"cell": {"a": 5.343, "b": 15.988, "c": 5.455}, "sites": [["Ca", "2a", 0, 0, 0], ["Ca", "4i", 0, 0.3378, 0], ["Ca", "4j", 0, 0.1581, 0.5], ["Mg", "2c", 0.5, 0, 0.5]], "relaxed_in": "r²SCAN", "starting_structure": "a calculated one from the Materials Project"}, "values": {"sites": {"Ca1": {"Vzz_1e21_V_per_m2": 0.09, "asymmetry": 0.98, "isotope": "43Ca", "quadrupole_coupling_size_MHz": 0.084, "highest_NQR_line_MHz": 0.016}, "Ca2": {"Vzz_1e21_V_per_m2": 0.22, "asymmetry": 0.44, "isotope": "43Ca", "quadrupole_coupling_size_MHz": 0.215, "highest_NQR_line_MHz": 0.045}, "Ca3": {"Vzz_1e21_V_per_m2": -0.08, "asymmetry": 0.8, "isotope": "43Ca", "quadrupole_coupling_size_MHz": 0.08, "highest_NQR_line_MHz": 0.016}, "Mg": {"Vzz_1e21_V_per_m2": 0.04, "asymmetry": 0.14, "Vzz_axis": "along b", "isotope": "25Mg", "quadrupole_coupling_size_MHz": 0.21, "highest_NQR_line_MHz": 0.063}}}, "ground_state": {"method": "r²SCAN", "program": "dft", "energy_above_hull_meV_per_atom": 35, "magnetic_order": "none", "kind_of_order_is_decided_in_this_method": false}, "notes_on_the_results": {"notes": ["At Mg, a coarser mesh of k-points changes the gradient by 28%.", "At Ca1, Ca2 and Ca3, a coarser mesh of k-points may change the gradient by up to a quarter, or by 0.04 × 10²¹ V/m² where it is small.", "Where the asymmetry is near 1, Vzz's sign and axis say little.", "The remaining notes are on the crystal's structure and ground state.", "The crystal's relaxation moved far from the starting structure.", "The crystal's relaxation began in space group Amm2 with 6 atoms in the primitive cell, and ended within 0.03 Å of the higher symmetry of space group Cmmm.", "A rougher run with a net moment of 1 μB held in the primitive cell lay 7.9 meV per atom lower, so a state with moments probably lies lower."]}, "run_times": {"this_property": ["r²SCAN single point with electric field gradients (6 atoms, 1,728 k-points): 12 s on 16 vCPUs (Intel Xeon).", "r²SCAN single point with electric field gradients (6 atoms, 768 k-points): 51 s on 4 vCPUs (Intel Xeon).", "Together these used 6.6 vCPU-minutes."]}}